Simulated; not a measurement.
{"formula": "Ca3Pd2As4", "space_group": "C2/m", "property": "optical response and colour of a metal", "method": {"name": "r²SCAN", "program": "dft", "known_error": "In our tests on 21 metals, its reflectance near 633 nm missed the measured one by 4 percentage points in the median, but by 19 to 28 in copper, TiN and AuAl₂, and in an earlier test by 38 in VN."}, "notes": ["The spectrum is that of independent particles, without local fields or spin–orbit coupling. The free electrons' damping isn't calculated, but taken as 0.1 eV. The transitions between bands are smeared by 0.1 eV, and their lifetimes, which would smooth peaks and dips, are left out.", "A reflectance is a flat surface's at normal incidence, and the colour is that of its mirror reflection in daylight. They and ε are means over polarisations. The film is free-standing and has that mean ε, and the sunlight is AM1.5G. The sphere is far smaller than the wavelength, and a value for a range is a mean over photon energy.", "The lowest plasmon is taken as the first energy at which ε₁ rises through zero with an ε₂ under 2, or under 5 if that zero is sharp. The strongest peak of energy loss can lie far higher. Over 8 eV ε₁ often grazes zero, so the plasmon can be many eV wide, and another zero could have counted. Its energy hasn't been tested against measurement."], "structure": {"cell": {"a": 10.943, "b": 4.385, "c": 8.264, "beta": 101.15}, "sites": [["Ca", "2a", 0, 0, 0], ["Ca", "4i", 0.3371, 0, 0.3349], ["Pd", "4i", 0.3912, 0, 0.7168], ["As", "4i", 0.0584, 0, 0.3852], ["As", "4i", 0.2784, 0, 0.9398]], "relaxed_in": "r²SCAN", "starting_structure": "a calculated one from the Alexandria database"}, "values": {"unscreened_plasma_energy_of_free_electrons_eV": 3.42, "least_unscreened_plasma_energy_over_polarisations_eV": 1.81, "polarisation_of_plasmon_and_onset": "in the direction in which the crystal conducts best", "lowest_plasmon_eV": 15.0, "interband_onset_eV": null, "reflectance_percent": {"450 nm": 41, "550 nm": 43, "633 nm": 41, "650 nm": 40}, "permittivity_at_633_nm": {"ε1": 14, "ε2": 15}, "interband_ε2": {"0.5 eV": 12, "0.75 eV": 4.4, "1 eV": 4.7, "1.25 eV": 5.1, "1.5 eV": 5.3, "2 eV": 16, "3 eV": 11, "5 eV": 6.0}, "colour_CIELAB": {"L*": 71, "a*": -2, "b*": 2, "C*": 2}, "sunlight_absorbed_by_an_opaque_piece_percent": 59, "daylight_through_a_10_nm_film_percent": 28, "width_of_hyperbolic_range_eV": 0.55, "absorption_of_a_small_sphere_in_water_um2_per_um3": {"400 to 700 nm": 12, "700 to 1350 nm": 6.4}, "mean_interband_ε2_from_800_to_2500_nm": 5.3}, "ground_state": {"method": "r²SCAN", "program": "dft", "energy_above_hull_meV_per_atom": 32, "magnetic_order": "none"}, "notes_on_the_results": {"notes": ["The free electrons' plasma energy is 3.42 eV (4.7 along b, 3.1 at 21° from a and 1.8 at 32° from c). The plasmon is given for light polarised in the direction in which the crystal conducts best. That polarisation's ε₁ first rises through zero at 1.35 eV, but with an ε₂ of 5.8 that is too damped to count as a plasmon. The lowest zero that is sharp, or has little loss, is the plasmon at 15.00 eV.", "Up to 8 eV, the mean ε₂ of the transitions between bands has a local peak of 16 at 2.1 eV. For light polarised in the direction in which the crystal conducts best, the ε₂ of the transitions between bands is already over 1 at 0.3 eV, the lowest energy that is looked at, so no onset is given. A clear window, in which it stays under 1 just above the plasmon, is looked for only where the plasmon lies under 5 eV.", "At 633 nm, by axis, ε is 8.0 + 5.9i at 32° from a, 9.7 + 13i along b and 24 + 25i at 21° from c. Depending on the polarisation, the reflectance runs from 29 to 54%, a contrast of 24 points by the unrounded values.", "Between 0.5 and 5 eV, a small sphere of it in water absorbs with its most prominent peak at 1.27 eV, where its cross-section for each volume is 10 μm² per μm³ and ε is −2.8 + 5.8i for the polarisation that absorbs most. By 5 eV that cross-section has risen further, to 66. The sphere's plasmon needs ε₁ near −3.5 and a small ε₂.", "From 0.63 eV to 1.18 eV the crystal is hyperbolic: ε₁ is negative for one polarisation and positive for another, and in both larger in size than ε₂. The loss matters least at 0.91 eV, where ε is −21 + 8.6i along b and 11 + 5.1i at 4° from c. Its lower end is set by the positive ε₁, and just beyond it ε is 4.6 + 4.7i nearly perpendicular to the ab plane. Its upper end is set by the negative ε₁, and just beyond it ε is −5.8 + 6.1i along b."]}, "run_times": {"this_property": ["r²SCAN single point with independent-particle optics (9 atoms, 300 k-points, 150-point k-mesh for the optics, 145 bands, k·p interpolation between the k-points): 2.4 min on 4 vCPUs (AMD EPYC)."]}}